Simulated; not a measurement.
{"material": "amorphous Ga₇₉Si₂₁ oxide", "nominal_atomic_percent": {"Ga": 30.33, "O": 61.61, "Si": 8.06}, "how_its_cells_were_made": "The learned potential PET-MAD-S 1.6 cooled 6 melts of about 99 atoms (starting temperature 3600 to 4000 K) at 79 to 89 K/ps, with its pressure corrected to DFT's, to 45% of their starting temperature, and then to 300 K in a few ps. VASP, in r²SCAN+rVV10 without spin, then relaxed each glass's atoms and volume at 0 K. Springs kept the hot anions from pairing. So fast a quench leaves more disorder than a real glass has, and the composition may really crystallise or unmix.", "cell": "Number 1 of 6. One cell's values scatter about the glass's.", "atoms_in_the_cell": {"Ga": 30, "O": 61, "Si": 8}, "structure": {"method": "A learned potential's quench, last relaxed in r²SCAN+rVV10 by our DFT code.", "cubic_cell_side_angstrom": 10.813, "positions_angstrom": {"Ga": [[6.84, 4.0, 0.27], [9.83, 9.49, 0.46], [0.86, 8.48, 5.43], [0.3, 0.01, 3.01], [7.81, 6.26, 1.95], [0.65, 7.28, 9.92], [9.53, 4.58, 9.25], [4.89, 0.23, 10.52], [7.37, 2.03, 4.67], [4.87, 5.18, 2.71], [4.03, 6.39, 5.71], [9.4, 4.29, 3.82], [0.96, 2.41, 1.23], [6.12, 2.78, 7.26], [6.81, 9.1, 8.94], [3.97, 2.1, 1.67], [0.02, 2.02, 9.08], [1.0, 2.99, 6.07], [6.05, 7.97, 4.21], [10.74, 6.94, 2.43], [4.03, 2.92, 4.71], [7.99, 1.26, 10.0], [5.82, 5.75, 8.32], [1.94, 10.76, 0.36], [2.82, 0.24, 5.09], [8.58, 1.25, 2.19], [1.62, 5.38, 4.87], [8.87, 8.72, 3.55], [8.94, 1.54, 7.22], [9.82, 9.42, 8.32]], "O": [[8.44, 3.0, 6.06], [1.08, 1.46, 10.42], [4.32, 5.84, 7.41], [7.54, 7.44, 3.26], [3.35, 4.68, 4.86], [5.08, 9.05, 8.31], [3.26, 10.02, 6.5], [4.45, 3.33, 2.9], [6.8, 4.58, 7.19], [7.59, 8.99, 4.98], [5.76, 2.65, 5.44], [0.7, 9.95, 1.43], [1.14, 6.7, 0.82], [1.69, 4.48, 6.89], [6.55, 10.69, 9.94], [2.46, 2.06, 5.37], [4.23, 0.81, 4.02], [8.57, 8.67, 9.76], [10.72, 8.98, 6.84], [4.98, 8.09, 5.83], [5.51, 4.38, 9.72], [1.42, 5.92, 3.06], [4.31, 2.23, 10.63], [8.25, 0.62, 5.73], [6.83, 0.77, 3.35], [0.26, 9.08, 9.82], [9.28, 2.75, 9.74], [7.96, 9.53, 7.51], [9.56, 0.44, 8.7], [3.36, 10.2, 10.3], [4.51, 2.55, 8.03], [0.01, 1.97, 7.18], [10.57, 1.74, 2.41], [7.96, 5.11, 10.12], [8.4, 2.79, 3.35], [7.32, 7.2, 0.52], [9.55, 8.15, 1.69], [7.25, 2.28, 0.63], [1.65, 4.04, 1.2], [5.29, 9.3, 3.21], [1.34, 10.17, 4.42], [2.36, 1.28, 1.81], [5.14, 6.33, 4.1], [7.34, 1.81, 8.19], [9.31, 10.5, 3.25], [8.88, 0.27, 0.6], [8.36, 5.28, 4.99], [6.52, 4.9, 1.86], [5.85, 10.49, 6.24], [9.78, 6.48, 9.8], [10.49, 7.87, 4.09], [5.0, 0.54, 1.58], [0.51, 4.01, 9.18], [3.64, 5.76, 1.5], [2.14, 7.07, 5.48], [1.64, 6.43, 8.71], [2.94, 4.19, 9.35], [0.26, 4.05, 4.71], [9.39, 5.03, 7.48], [7.02, 7.08, 8.75], [9.49, 5.46, 2.37]], "Si": [[7.41, 10.09, 6.11], [8.16, 6.92, 10.0], [5.39, 0.05, 3.1], [8.28, 4.6, 6.43], [4.72, 9.4, 6.79], [1.74, 4.85, 8.48], [4.26, 3.33, 9.41], [2.07, 5.54, 1.58]]}}, "density": {"method": "The volume that VASP's r²SCAN+rVV10 gave after the learned potential's quench.", "known_error": "It was 4% from the measured density (root mean square) in 45 oxide glasses and dense films.", "g_per_cm3": 4.32}, "thermal_conductivity": {"method": "Calculated by the harmonic theory of Allen and Feldman, in r²SCAN+rVV10 without spin, by our plane-wave PAW DFT code. That relaxed the cell's atoms again at its volume, to 0.003 eV/Å, and found its force constants by perturbation theory, at 500 eV and Γ. They were interpolated to 4×4×4 wavevectors, with the long-ranged forces of the Born charges. A mode's diffusivity sums its couplings to the others by the heat flux, and we gave that sum's delta function a Gaussian's standard deviation of 1.2 meV, which is four spacings of the lower half of the modes. The modes have Bose–Einstein statistics, and the structure is frozen at every temperature. Anharmonicity, the long free paths of sound waves, any electrons' heat and a film's interfaces are left out.", "known_error": "It usually reads low, and it failed its check on films. For about 55 bulk oxide glasses at room temperature, it gave a median 0.8 of the measured value, and 0.65 to 1.1 for eight in ten. About a quarter of those were measured as diffusivities, which we multiplied by our own heat capacities. For 19 oxide and nitride films the median was 0.8 too, but that range was 0.5 to 1.6, and it predicted the changes between one laboratory's films no better than assuming none. In–Zn and In–Ga–Zn oxides read 0.45 to 0.75, and no oxide of Hf or Zr could be checked. Other temperatures are nearly unchecked, and the cold values can be much lower still, as Si₃N₄'s was at 100 K.", "at_300_k_w_per_m_k": 0.733, "along_x_y_and_z_at_300_k_w_per_m_k": [0.775, 0.714, 0.709], "by_temperature_w_per_m_k": {"100 K": 0.411, "150 K": 0.544, "200 K": 0.631, "250 K": 0.691, "300 K": 0.733, "400 K": 0.787, "500 K": 0.817, "600 K": 0.836}}, "dielectric_response": {"method": "Perturbation theory in r²SCAN+rVV10 by our DFT code, on a shifted 2×2×2 mesh, with the ions' part from the harmonic modes at Γ. One soft mode can dominate that part in a cell.", "known_error": "These weren't themselves checked against measurements. In 356 oxide cells both constants were a median 2% above those of a method in VASP, whose static constant erred by about 25% against measured oxides. That one was 1.6 to 1.8 times too high for five of nine films with much La or Zr, and only 0.4 to 0.6 of the four highest measured constants, those of Nb₂O₅, SrTa₂O₆, LaLuO₃ and a bismuth borate.", "electronic_dielectric_constant": 3.08, "static_dielectric_constant": 8.68, "mean_born_charges_e": {"Ga": 2.9, "O": -1.85, "Si": 3.25}}, "run_times": ["r²SCAN+rVV10 relaxation, perturbation theory with a field and Allen–Feldman sums in our DFT code (99 atoms): 551 s on 16 vCPUs (AMD EPYC)."]}